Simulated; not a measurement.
{"formula": "NaTlGaI3", "space_group": "P2_1/m", "property": "orbital make-up of the electronic states", "method": {"name": "r²SCAN+rVV10, with Löwdin's projections of the states", "program": "our DFT code", "known_error": "In our tests on 61 crystals, our DFT code and VASP agreed within 0.05 eV on a centre and 1 point on a share nine times in ten, but another choice of orbitals often changes a share by 10 to 60% of itself, and typically moves a centre by 0.1 eV, or by 0.3 for an early metal's d and 0.7 for a metal's p."}, "notes": ["Our DFT code projects the states on free atoms' orbitals, made orthogonal by Löwdin's method, and our own script averages over energy, so counts and shares are approximate.", "A shell's centre is the mean energy of the middle 80% of its filled states, over all its element's atoms, and its marks are the means around their 10% and 90% points. Its count includes its share of the bonds, so a formally empty shell has one too.", "Energies are from the valence-band top, and states are counted down to −17 eV. A shell may have gaps between its marks, so its centre is a mean and needn't be a level. Weight in a distant band can pull a mark far out, and the centre too.", "The shares of the highest filled and the lowest empty state are means over any states that are degenerate with them. Those within 0.3 eV can differ, since a flatter band nearby can outweigh that state.", "The rest of the states lies in shells that aren't named, such as most elements' outer s, or in no orbital, as between the atoms. Most metals' empty p shells aren't projected on, so their neighbours' counts and shares take in part of that weight.", "These states are calculated without spin–orbit coupling, which would split I 5p and Tl 6p.", "The remaining notes are on the crystal's structure and ground state.", "Without spin–orbit coupling, the gap in r²SCAN+rVV10 of a halide of Tl or Pb is typically about 10% too narrow."], "structure": {"cell": {"a": 8.894, "b": 4.434, "c": 11.444, "beta": 105.25}, "sites": [["Na", "2e", 0.1423, 0.25, 0.1534], ["Tl", "2e", 0.7515, 0.25, 0.2969], ["Ga", "2e", 0.5914, 0.25, 0.5394], ["I", "2e", 0.1224, 0.25, 0.8791], ["I", "2e", 0.1593, 0.25, 0.4345], ["I", "2e", 0.5859, 0.25, 0.7814]], "relaxed_in": "r²SCAN+rVV10", "starting_structure": "a calculated one from the Alexandria database"}, "values": {"filled_shells": {"Tl 6s": {"electrons_per_atom": 1.9, "centre_eV": -4.81, "lower_mark_eV": -6.0, "upper_mark_eV": -1.5}, "Tl 6p": {"electrons_per_atom": 1.0, "centre_eV": null, "lower_mark_eV": null, "upper_mark_eV": -1.8}, "Ga 4s": {"electrons_per_atom": 1.5, "centre_eV": -4.75, "lower_mark_eV": -7.7, "upper_mark_eV": -0.5}, "Ga 4p": {"electrons_per_atom": 1.5, "centre_eV": null, "lower_mark_eV": null, "upper_mark_eV": -1.2}, "I 5p": {"electrons_per_atom": 5.3, "centre_eV": -2.31, "lower_mark_eV": -3.9, "upper_mark_eV": -1.3}}, "shares_within_0.3_eV_of_the_valence_band_top_percent": {"I 5p": 41, "Ga 4s": 39, "Ga 4p": 10, "Tl 6p": 4, "Tl 6s": 3, "the rest": 3}, "shares_within_0.3_eV_of_the_conduction_band_bottom_percent": {"Ga 4p": 68, "I 5p": 17, "Tl 6p": 6, "Ga 4s": 2, "the rest": 7}, "shares_of_the_highest_filled_state_percent": {"I 5p": 40, "Ga 4s": 40, "Ga 4p": 7, "Tl 6s": 6, "Tl 6p": 3, "the rest": 4}, "shares_of_the_lowest_empty_state_percent": {"Ga 4p": 81, "I 5p": 17, "the rest": 2}}, "ground_state": {"method": "r²SCAN+rVV10", "program": "our DFT code", "energy_above_hull_meV_per_atom": 67, "magnetic_order": "none"}, "notes_on_the_results": {"notes": ["Part of Tl 6p lies far down, among the s bands, which pull its lower mark down to −12.6 eV, and can pull its centre too, which comes out at −4.32 eV, so neither is given as a value.", "Part of Ga 4p lies far down, among the s bands, which pull its lower mark down to −11.7 eV, and can pull its centre too, which comes out at −4.21 eV, so neither is given as a value."]}, "run_times": {"this_property": ["Our DFT code, r²SCAN+rVV10 single point with density of states (12 atoms, 54 k-points, 455-point k-mesh for the density of states): 59 s on 16 vCPUs (Intel Xeon)."]}}